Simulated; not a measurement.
{"step": "OH* → H* + O*", "face": "Pt(111)", "about": "Part of a network of reactions for the thermal atomic layer deposition of Pt on itself. The slab was cut from the crystal at rev-vdW-DF2's lattice (a = 3.954 Å), and is 6.8 Å thick, with its lowest 50% of atoms held. In rev-vdW-DF2's tests of this slab with Cl, CO and an adatom, a finer k-mesh than the energies' moved an energy of adsorption by up to 0.02 eV (1.5%), a wider cell (where the site was the same) by 0.03 eV (1.7%), and more held layers by 0.04 eV (2.7%), where the percentages are of those energies' mean size.", "method": "Plane-wave PAW DFT in our DFT code. rev-vdW-DF2 made the structures and vibrations, from starts that learned potentials proposed, and r²SCAN+rVV10, optB88-vdW and RPBE are single points on those structures. optB88-vdW is close kin to rev-vdW-DF2, so their agreement shows little, and RPBE has no dispersion, so it binds large fragments too weakly. A star marks what is adsorbed. Each fragment is alone in its cell on a clean face, where a film that grows is crowded and rough. Energies are electronic, with no zero-point energy unless they say so. The slab is Pt76, with its lowest 38 atoms held, in a cell of 1.29 nm² by 22.5 Å, with a dipole correction. Its k-mesh is 2×2 shifted for structures and 3×3 shifted for energies, which are extrapolated from a Gaussian smearing of 0.2 eV. Each energy had a search for lower electronic states. rev-vdW-DF2's also tested for a magnet, and the other methods have spin only where it found one. Wavenumbers are with the slab held still, so by the reduced mass the stretch of a bond to one of its atoms is too low, by up to about half where that atom is much the lighter. Reactants and products are each at their lowest found, and apart, from runs that aren't among those timed here. Atoms count as bonded within 1.22 times the sum of their covalent radii plus 0.1 Å, and hollows of different stacking aren't told apart.", "search": "The learned potential PET-MAD began 18 scans and 40 guesses with the bonds half made, and refined the lowest, which it also tried at 24 other places. Another learned potential climbed from 32 copies of the lowest tops. DFT tried 2 of the lowest paths, and a lower one may exist. Moves between sites and conformers are taken to be faster than the step. One calculator jumped between all these structures, which is the likely cause of any warning on its trajectory's energy.", "known_errors": ["Against 15 barriers of small molecules on Ru, Rh, Ir and NiAl, derived from measurements (three are those of functionals that match molecular beams, one of them RPBE), the mean absolute error was 0.41 eV (46% of the mean size) in rev-vdW-DF2, 0.50 (55%) in r²SCAN+rVV10, 0.35 (39%) in optB88-vdW and 0.16 (18%) in RPBE. On average rev-vdW-DF2 put the 7 from the gas 0.56 eV (77%) too low, the 5 splittings on the surface 0.29 eV (31%) too low and the 3 recombinations 0.28 eV (22%) too high. In rev-vdW-DF2, 29 differences between them of over 0.2 eV (0.87 on average) were 58% off, and 86% had the right sign. So rev-vdW-DF2 missed our pass mark (0.2 eV and 25%, with differences under 50% off and 85% right in sign). RPBE met it. Trends between faces are barely tested. No measured case had a halogen, a precursor or a large ligand, or was on Mo or a silicide.", "A random 162 steps were searched again on PET-MAD alone, about three times as hard and from another seed. In rev-vdW-DF2 its top was over 0.1 eV lower (about 14% of a typical barrier) in 24, and that much higher in 11. Only 10 of the lower ones were converged saddles that lead to the products, and those were at most 0.5 eV lower.", "As a test of the program alone, VASP made r²SCAN+rVV10 single points on the same structures for 1099 steps of smaller fragments without spin. Its barriers differed from our DFT code's by a mean 0.004 eV (0.6% of their mean size), and by at most 0.03."], "outcome": "The top is a saddle that was converged on DFT's forces, with a negative curvature along its mode. DFT relaxations from its two sides gave the structures before and after it. Those could stop at 0.05 eV/Å, so either may be a shelf and no true minimum.", "top_above_the_reactants_eV": {"rev-vdW-DF2": 0.99, "r²SCAN+rVV10": 1.06, "optB88-vdW": 1.01, "RPBE": 1.05, "range": "0.07 eV, 7% of their mean size (0.07 eV without RPBE)"}, "reaction_energy_eV": {"rev-vdW-DF2": -0.03, "r²SCAN+rVV10": -0.15, "optB88-vdW": 0.04, "RPBE": 0.11, "range": "0.26 eV, of values near zero (0.19 eV without RPBE)", "signs": "differ"}, "rates": {"about": "By transition-state theory, at kT/h over the highest in free energy of the top and the two sides, with no tunnelling, diffusion or count of equivalent paths. Where two fragments meet, a constant is per site, and is to be multiplied by both coverages. The adsorbate's atoms vibrate harmonically on a rigid slab, with imaginary modes and those under 50 cm⁻¹ raised to that, which understates the entropy of what is loosely bound.", "°C": [200, 300, 400], "forward": {"rev-vdW-DF2_zero_point_change_to_the_top_eV": -0.15, "rev-vdW-DF2_prefactor_over_the_top_at_300_°C_per_s": "7.2e+12", "log10_rate_constant_per_s": {"rev-vdW-DF2": [3.9, 5.5, 6.6], "r²SCAN+rVV10": [3.2, 4.9, 6.1], "optB88-vdW": [3.7, 5.3, 6.5], "RPBE": [3.3, 5.0, 6.2], "range": [0.7, 0.6, 0.5], "range_without_RPBE": [0.7, 0.6, 0.5]}}, "backward": {"rev-vdW-DF2_zero_point_change_to_the_top_eV": -0.01, "rev-vdW-DF2_prefactor_over_the_top_at_300_°C_per_s": "1.5e+13", "log10_rate_constant_per_s": {"rev-vdW-DF2": [2.4, 4.3, 5.7], "r²SCAN+rVV10": [0.3, 2.6, 4.2], "optB88-vdW": [2.8, 4.7, 6.0], "RPBE": [3.2, 5.0, 6.2], "range": [2.9, 2.4, 2.0], "range_without_RPBE": [2.5, 2.1, 1.8]}}}, "in_rev-vdW-DF2": {"apart": {"OH*": "O to 2 Pt", "H*": "H to 3 Pt", "O*": "O to 3 Pt"}, "along_the_path": {"before": {"eV_against_the_top_on_the_structures_mesh": -0.98, "parting_O1–H2_Å": 0.98, "bonded": "O to 2 Pt"}, "top": {"eV_against_the_top_on_the_structures_mesh": 0.0, "parting_O1–H2_Å": 1.64, "bonded": "O to 2 Pt; H to 1 Pt"}, "after": {"eV_against_the_top_on_the_structures_mesh": -0.75, "parting_O1–H2_Å": 2.6, "bonded": "O to 3 Pt; H to 1 Pt"}}, "at_the_top": {"bonds_to_the_slab_Å": {"O1–Pt(s)": [2.01, 2.02], "H2–Pt(s)": [1.61]}, "bader_charge_e": -0.49, "bader_charges_e": {"O1": -0.67, "H2": 0.18}, "work_function_eV": {"clean": 5.95, "with_it": 6.01}, "d_band_centre_of_the_bonded_atoms_when_clean_eV": -2.18, "largest_move_of_a_slab_atom_Å": 0.18, "wavenumbers_cm-1": "758i 181 350 478 545 1760", "structure_Å": "O1 0.00 0.00 1.48; H2 -0.97 1.32 1.46; Pt(s) -1.01 -1.07 0.11; Pt(s) 1.32 0.66 0.10; Pt(s) -1.43 1.93 0.04"}}, "run_times": ["a search for a fragment's poses with the learned potential PET-MAD (78 atoms): 110 s on 16 vCPUs (Intel Xeon).", "a search for a step's saddles with the learned potential PET-MAD (78 atoms): 1,357 s on 16 vCPUs (Intel Xeon).", "rev-vdW-DF2 search for a saddle and its ends in our DFT code, with the learned potential PET-MAD choosing the steps, 2 runs (78 atoms): 556 to 1,007 s each on 16 vCPUs (AMD EPYC).", "rev-vdW-DF2 relaxation of a slab in our DFT code (76 atoms): 85 s on 16 vCPUs (Intel Xeon).", "rev-vdW-DF2 single point on a slab in our DFT code, with a search for lower electronic states, 3 runs (76 to 78 atoms): 46 to 1,758 s each on 16 vCPUs (AMD EPYC, Intel Xeon).", "r²SCAN+rVV10 single point on a slab in our DFT code, with a search for lower electronic states, 2 runs (76 to 78 atoms): 208 to 547 s each on 16 vCPUs (AMD EPYC, Intel Xeon).", "optB88-vdW single point on a slab in our DFT code, with a search for lower electronic states, 2 runs (76 to 78 atoms): 71 to 251 s each on 16 vCPUs (AMD EPYC, Intel Xeon).", "RPBE single point on a slab in our DFT code, with a search for lower electronic states, 2 runs (76 to 78 atoms): 78 to 110 s each on 16 vCPUs (AMD EPYC, Intel Xeon).", "searches for saddles and their ends with a learned potential, and not DFT (78 atoms): 14 s on one shared H100.", "rev-vdW-DF2 force constants of an adsorbate by finite differences in our DFT code (78 atoms): 465 s on 16 vCPUs (Intel Xeon)."]}